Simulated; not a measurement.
{"material": "amorphous WO₃", "defect": "Mn in place of W", "method": "These results are calculated by density functional theory, in the hybrid HSE06 unless a key names another functional. The film is modelled by 6 periodic cells, with no surface, which were chosen from 7 for a low energy and a wide gap. First the learned potential PET-MAD-S 1.6 quenched them from the melt at about 70 K/ps, with springs to keep hot anions from pairing. r²SCAN then aged each by keeping whichever of over 100 local disturbances lowered it, and r²SCAN+rVV10 relaxed it to zero stress. Plain r²SCAN then relaxed its atoms once more. Each site is a random W atom of a cell. The film only relaxes about the defect, and isn't melted or annealed with it, so an impurity that was there during growth may be bonded otherwise. Our plane-wave PAW DFT code relaxed each charge at fixed volume and spin, first in r²SCAN (500 eV) from distorted starts and from the neighbouring charges' structures, and then in HSE06 (450 eV) from the best of those, at Γ. Spin–orbit coupling and zero-point motion are left out. Charged cells have Kumagai and Oba's correction, and vertical levels that of Gake et al., both in our own code, with the film's dielectric constants from perturbation theory in r²SCAN, at Γ in one to three of its cells.", "known_error": "In our tests, mostly on vacancies, H and main-group guests in oxides and nitrides, a site's thermodynamic level in HSE06 moved by 0.05 eV in VASP at the same structures (root mean square), by 0.2 in a cell four times as large, and by 0.2 with 60% more starts, which moved a mean of six sites by 0.1. Most hardly moved, and a few by 1 eV or more. Those starts moved HSE06's vertical levels by 0.4 eV, and formation energies in both HSE06 and r²SCAN by 0.2, apart from two sites in Si₃N₄. Where we compared them, HSE06's gaps of such cells lay from about 1.5 eV under measured ones (SiO₂ and AlN) to about 1 over (Nb₂O₅), so whether a level near an edge is in a real film's gap isn't settled.", "check_against_measurements": "In HSE06, eleven vertical levels in amorphous oxides were 0.9 eV from measured absorption, photoemission and detrapping energies (root mean square), which misses our bar of 0.6, though an absorption also has the attraction that these leave out. The error in a change was 1.2 eV, against 2.1 for predicting none. HSE06's thermodynamic levels in two silicate glasses failed against redox potentials in melts: under 80% of pairs were in order, and changes were worse than predicting none. A melt compensates each charge and these cells don't, and the errors follow the defect's charge, by about 1 eV for each unit.", "definitions": "A level is the Fermi level at which two relaxed charges are equal in energy, whatever barrier lies between them. A vertical level keeps the atoms of its first charge, and has no attraction between electron and hole. Each method's edges are its own highest filled and lowest empty levels of the same cell with nothing added. They can be tail states, and they and the film's own traps can lie on the miscoordinated atoms that a fast quench leaves. U is the level at which a charge gains an electron less that at which it loses one. It is given only at sites where every carrier is on or beside the defect, and the spin on the Mn changes in both steps with no bond between anions made or broken, so its mean needn't be the difference of the mean levels. A carrier counts as spread if under about half of it lies in a sphere of 15 atoms' volume. So small a cell can't hold a shallow, hydrogen-like state. A state with no unpaired electron is spin-restricted. Each method has its own state of each charge, which is the lowest that it found, except that one with a spread carrier has to be 0.7 eV lower to count, and one with a carrier trapped elsewhere 0.5 eV. Charges that weren't tried can be lower, as the film itself can trap further carriers. A bond is any contact within 0.45 Å of the covalent radii's sum that no third atom bridges at over 80°. Formation energies have the Fermi level at the method's own valence edge, and exchange atoms with δ-Mn and bcc W. They leave out what the glass itself gained, where undoing the defect shows a gain. If the Mn held all the change, its formal valence would be the charge plus 6. An atom's spin or share is that in its Voronoi cell.", "charges_tried": ["0", "−1", "−2", "−3", "−4"], "site": "2 of 6", "place_angstrom": [0.65, 2.07, 1.54], "bonds_of_the_W_that_was_there_in_r2scan": "O at 1.68, O at 1.89, O at 1.91, O at 1.91, O at 1.93 Å", "the_host_cells_atoms_by_number_of_bonds_in_r2scan": {"O": {"1": 19, "2": 58, "3": 4}, "W": {"5": 15, "6": 12}}, "structure_before_relaxing_made_from_the_r2scan_host": {"lattice_angstrom": [[9.794, -2.125, -1.981], [-2.135, 13.825, -0.435], [-2.049, -0.356, 15.87]], "positions_angstrom": {"O1": [0.78, 3.39, 9.56], "O2": [3.49, 8.09, 4.12], "O3": [7.04, 2.74, 9.49], "O4": [1.78, 6.83, 13.03], "O5": [-0.27, 7.88, 4.5], "O6": [2.2, 2.24, 11.39], "O7": [0.36, 8.74, 12.01], "O8": [5.17, 2.15, 13.73], "O9": [0.74, 8.05, 9.53], "O10": [2.7, 1.98, 8.86], "O11": [0.16, 4.12, 12.23], "O12": [7.6, 4.04, 3.63], "O13": [1.6, 5.73, 10.34], "O14": [3.06, 12.86, 13.17], "O15": [6.7, 0.85, 7.59], "O16": [-3.79, 3.27, 6.78], "O17": [1.76, 8.35, 6.34], "O18": [1.14, 0.55, 2.62], "O19": [4.11, 7.85, 7.88], "O20": [4.82, 11.45, 7.98], "O21": [-0.67, 11.83, 12.25], "O22": [6.52, 8.84, 3.23], "O23": [2.65, 3.65, 4.34], "O24": [5.3, 9.58, 9.91], "O25": [6.31, 9.47, 0.43], "O26": [5.66, 7.58, 5.26], "O27": [7.62, 1.53, 2.69], "O28": [-0.51, 7.17, 7.31], "O29": [4.57, 9.78, -1.5], "O30": [6.61, 11.49, 11.21], "O31": [6.63, 1.05, 11.46], "O32": [2.16, 10.66, 11.9], "O33": [4.09, 12.03, 10.43], "O34": [2.71, 9.66, 9.32], "O35": [6.29, 10.6, 5.08], "O36": [6.04, -1.4, 5.83], "O37": [7.24, 10.96, 8.69], "O38": [0.91, 2.49, 6.71], "O39": [-0.95, 12.37, 6.04], "O40": [4.49, 6.76, 13.22], "O41": [4.12, 0.53, 11.91], "O42": [4.49, 6.75, 10.45], "O43": [-1.43, 12.28, 0.73], "O44": [1.27, 5.13, 7.83], "O45": [3.73, 10.32, 1.22], "O46": [3.11, 4.63, 12.0], "O47": [-1.84, 11.45, 8.54], "O48": [4.05, 9.77, 6.14], "O49": [-1.33, 9.64, 6.51], "O50": [4.67, 7.76, 1.75], "O51": [3.35, -2.22, 14.69], "O52": [6.8, 6.34, 3.0], "O53": [5.23, 2.81, 2.49], "O54": [-1.17, 12.67, 15.07], "O55": [3.34, 6.13, 5.99], "O56": [4.64, 10.45, 12.72], "O57": [8.07, -0.23, 9.7], "O58": [1.12, 7.19, -2.17], "O59": [-1.34, 3.92, 7.62], "O60": [4.84, 0.87, 9.53], "O61": [8.77, 12.58, -2.27], "O62": [6.22, 11.8, -0.82], "O63": [7.95, -0.48, 4.18], "O64": [2.14, -0.45, 10.26], "O65": [5.45, 3.62, 5.12], "O66": [0.21, 10.73, 9.99], "O67": [8.89, 9.77, 1.45], "O68": [9.02, -2.04, 2.27], "O69": [4.41, 5.65, 3.75], "O70": [6.64, -0.77, 1.62], "O71": [-0.5, 9.56, 14.3], "O72": [-0.48, 2.97, 0.3], "O73": [-2.44, 10.33, 10.89], "O74": [-2.66, 11.1, 14.05], "O75": [-1.06, 5.86, 9.65], "O76": [9.3, 0.35, 1.03], "O77": [1.97, 3.11, 1.66], "O78": [3.4, 3.76, 6.96], "O79": [1.06, 7.68, 15.47], "O80": [2.87, 8.23, 11.2], "O81": [6.25, 12.9, 6.28], "W82": [-1.37, 7.89, 5.78], "W83": [4.08, 8.39, 9.59], "W84": [7.8, 10.71, 0.57], "W85": [3.86, 4.46, 5.2], "W86": [0.3, 6.44, 8.84], "W87": [5.02, 11.34, 6.17], "W88": [3.14, 0.95, 10.46], "W89": [7.45, 0.43, 5.83], "W90": [0.37, 7.89, 13.74], "W91": [-0.54, 11.38, 13.96], "W92": [6.66, 1.11, 9.43], "W93": [7.64, 9.24, 4.65], "W94": [8.11, -0.36, 2.34], "W95": [3.12, 11.07, 13.69], "W96": [-1.53, 11.64, 10.33], "W97": [1.44, 4.02, 11.14], "W98": [1.84, 3.31, 7.85], "W99": [6.46, 2.58, 3.63], "W100": [1.38, 9.58, 10.7], "W101": [4.5, 9.05, 0.44], "W102": [3.37, 8.0, 5.96], "W103": [5.62, 11.82, 9.71], "W104": [3.34, 6.47, 12.02], "W105": [5.26, 7.28, 3.53], "W106": [-3.26, 12.57, 14.91], "W107": [5.8, 0.74, 13.03], "Mn108": [0.65, 2.07, 1.54]}}, "gap_in_hse06_ev": 3.94, "gap_in_r2scan_ev": 2.89, "levels": [{"charges": "0/−1", "above_valence_edge_in_hse06_ev": 1.46, "below_conduction_edge_in_hse06_ev": 2.47, "above_valence_edge_in_r2scan_ev": 1.41}, {"charges": "−1/−2", "above_valence_edge_in_hse06_ev": 2.72, "below_conduction_edge_in_hse06_ev": 1.21, "above_valence_edge_in_r2scan_ev": 2.58}, {"charges": "−2/−3", "above_valence_edge_in_hse06_ev": 4.11, "below_conduction_edge_in_hse06_ev": -0.17, "above_valence_edge_in_r2scan_ev": 3.08, "notes_on_hse06": ["Here it lies above the conduction edge, so charge −3 is at best metastable."]}, {"charges": "−3/−4", "above_valence_edge_in_hse06_ev": 3.73, "below_conduction_edge_in_hse06_ev": 0.21, "above_valence_edge_in_r2scan_ev": 2.99, "notes_on_hse06": ["Here a carrier lies mainly on the film's atoms beyond the defect's first neighbours at charge −4, in a trap that the film has anyway or that the defect made."]}, {"charges": "−2/−4", "above_valence_edge_in_hse06_ev": 3.92, "below_conduction_edge_in_hse06_ev": 0.02, "above_valence_edge_in_r2scan_ev": 3.04, "notes_on_hse06": ["Here a carrier lies mainly on the film's atoms beyond the defect's first neighbours at charge −4, in a trap that the film has anyway or that the defect made."]}], "vertical_levels": [{"from_charge": "0", "to_charge": "−1", "above_valence_edge_in_hse06_ev": 2.63, "below_conduction_edge_in_hse06_ev": 1.3}, {"from_charge": "−1", "to_charge": "0", "above_valence_edge_in_hse06_ev": 0.34, "below_conduction_edge_in_hse06_ev": 3.6}, {"from_charge": "−1", "to_charge": "−2", "above_valence_edge_in_hse06_ev": 3.81, "below_conduction_edge_in_hse06_ev": 0.13}, {"from_charge": "−2", "to_charge": "−1", "above_valence_edge_in_hse06_ev": 1.11, "below_conduction_edge_in_hse06_ev": 2.83}, {"from_charge": "−3", "to_charge": "−2", "above_valence_edge_in_hse06_ev": 3.15, "below_conduction_edge_in_hse06_ev": 0.79}], "u_by_charge_in_hse06_ev": {"−1": 1.26, "−2": 1.39}, "states_in_hse06": [{"charge": "0", "unpaired_electrons": 1, "carriers": "on or beside the defect", "lowest_of_the_charges_tried_at_fermi_levels": "below 1.46 eV", "formation_energy_in_r2scan_ev": 4.86, "bonds_of_the_added_Mn": "O at 1.51, O at 1.75, O at 1.76, O at 1.81, O at 1.82 Å", "atoms_with_most_spin": [{"atom": "Mn108", "spin": 1.15}, {"atom": "O77", "spin": -0.33, "from_the_added_atom_angstrom": 1.5, "bonds": "Mn at 1.51 Å"}], "unpaired_electrons_tried_in_either_method": [1], "starts": {"HSE06": 3, "r²SCAN": 9}, "largest_force_ev_per_angstrom": 0.018, "relaxed_positions_of_atoms_that_moved_over_0.15_angstrom": {"O8": [5.33, 2.18, 13.69], "O10": [2.83, 2.09, 8.95], "O18": [1.06, 0.67, 2.53], "O38": [0.95, 2.42, 6.85], "O67": [8.9, 9.95, 1.42], "O76": [9.26, 0.33, 0.87], "O77": [1.8, 2.99, 1.66], "W94": [8.12, -0.23, 2.25]}}, {"charge": "−1", "unpaired_electrons": 2, "carriers": "on or beside the defect", "lowest_of_the_charges_tried_at_fermi_levels": "above 1.46 eV and below 2.72 eV", "formation_energy_in_r2scan_ev": 6.27, "correction_included_in_hse06_ev": 0.12, "bonds_of_the_added_Mn": "O at 1.62, O at 1.82, O at 1.83, O at 1.85, O at 1.90 Å", "atoms_with_most_spin": [{"atom": "Mn108", "spin": 2.48}, {"atom": "O77", "spin": -0.66, "from_the_added_atom_angstrom": 1.6, "bonds": "Mn at 1.62 Å"}], "other_minima": [{"uncorrected_energy_over_this_in_hse06_ev": 0.42, "unpaired_electrons": 0}], "unpaired_electrons_tried_in_either_method": [0, 2], "starts": {"HSE06": 2, "r²SCAN": 12}, "largest_force_ev_per_angstrom": 0.029, "relaxed_positions_of_atoms_that_moved_over_0.15_angstrom": {"O10": [2.82, 2.13, 8.95], "O17": [1.76, 8.46, 6.19], "O65": [5.32, 3.62, 5.05], "O77": [1.82, 2.99, 1.65]}}, {"charge": "−2", "unpaired_electrons": 3, "carriers": "on or beside the defect", "lowest_of_the_charges_tried_at_fermi_levels": "above 2.72 eV and below 3.92 eV", "formation_energy_in_r2scan_ev": 8.85, "correction_included_in_hse06_ev": 0.31, "bonds_of_the_added_Mn": "O at 1.60, O at 1.93, O at 1.96, O at 1.98, O at 2.14 Å", "atoms_with_most_spin": [{"atom": "Mn108", "spin": 3.25}, {"atom": "O77", "spin": -0.52, "from_the_added_atom_angstrom": 1.6, "bonds": "Mn at 1.60 Å"}], "other_minima": [{"uncorrected_energy_over_this_in_hse06_ev": 0.57, "unpaired_electrons": 1}], "unpaired_electrons_tried_in_either_method": [1, 3], "starts": {"HSE06": 3, "r²SCAN": 14}, "largest_force_ev_per_angstrom": 0.023, "relaxed_positions_of_atoms_that_moved_over_0.15_angstrom": {"O3": [6.87, 2.65, 9.36], "O5": [-0.3, 7.73, 4.54], "O10": [2.87, 2.25, 9.03], "O12": [7.55, 4.01, 3.8], "O14": [3.26, 12.92, 13.16], "O15": [6.62, 0.7, 7.54], "O17": [1.78, 8.53, 6.14], "O19": [3.99, 7.8, 7.8], "O23": [2.51, 3.69, 4.31], "O24": [5.28, 9.46, 9.8], "O26": [5.58, 7.45, 5.25], "O35": [6.47, 10.58, 5.14], "O36": [6.12, -1.49, 5.7], "O38": [0.97, 2.42, 6.91], "O39": [-0.82, 12.25, 6.07], "O42": [4.35, 6.67, 10.35], "O45": [3.9, 10.33, 1.29], "O47": [-1.75, 11.32, 8.56], "O48": [4.2, 9.72, 6.05], "O54": [-0.99, 12.81, 15.03], "O55": [3.17, 6.17, 5.85], "O58": [1.19, 7.33, -2.04], "O60": [4.75, 0.7, 9.47], "O65": [5.3, 3.63, 5.08], "O67": [9.01, 10.0, 1.46], "O71": [-0.37, 9.65, 14.39], "O72": [-0.27, 3.23, 0.16], "O74": [-2.5, 11.17, 14.09], "O76": [9.17, 0.43, 0.96], "O77": [2.09, 3.15, 1.54], "W84": [7.93, 10.92, 0.56], "W85": [3.73, 4.5, 5.13], "W90": [0.46, 8.01, 13.88], "W92": [6.56, 1.0, 9.35], "W101": [4.67, 9.1, 0.45], "W107": [6.0, 0.79, 13.06], "Mn108": [0.72, 2.32, 1.58]}}, {"charge": "−3", "unpaired_electrons": 4, "carriers": "on or beside the defect", "formation_energy_in_r2scan_ev": 11.93, "correction_included_in_hse06_ev": 0.81, "bonds_of_the_added_Mn": "O at 1.64, O at 2.05, O at 2.15, O at 2.17, O at 2.18 Å", "atoms_with_most_spin": [{"atom": "Mn108", "spin": 3.75}], "other_minima": [{"uncorrected_energy_over_this_in_hse06_ev": 0.01, "unpaired_electrons": 2, "carriers": "some trapped elsewhere in the film"}], "unpaired_electrons_tried_in_either_method": [0, 2, 4], "starts": {"HSE06": 6, "r²SCAN": 17}, "largest_force_ev_per_angstrom": 0.016, "relaxed_positions_of_atoms_that_moved_over_0.15_angstrom": {"O3": [6.75, 2.63, 9.31], "O5": [-0.33, 7.7, 4.54], "O6": [2.04, 2.19, 11.47], "O10": [2.86, 2.33, 9.07], "O12": [7.49, 4.03, 3.82], "O13": [1.47, 5.71, 10.42], "O15": [6.55, 0.64, 7.53], "O17": [1.77, 8.56, 6.13], "O18": [1.28, 0.71, 2.62], "O19": [3.97, 7.79, 7.77], "O23": [2.5, 3.63, 4.33], "O24": [5.26, 9.41, 9.79], "O26": [5.53, 7.42, 5.23], "O27": [7.53, 1.62, 2.77], "O31": [6.5, 0.96, 11.3], "O33": [4.05, 11.89, 10.33], "O35": [6.48, 10.59, 5.15], "O36": [6.11, -1.52, 5.68], "O37": [7.16, 10.84, 8.58], "O38": [0.97, 2.42, 6.92], "O39": [-0.82, 12.23, 6.06], "O40": [4.52, 6.65, 13.05], "O42": [4.31, 6.63, 10.3], "O45": [3.93, 10.39, 1.27], "O47": [-1.77, 11.29, 8.55], "O48": [4.21, 9.7, 6.02], "O54": [-0.99, 12.79, 15.03], "O55": [3.09, 6.17, 5.81], "O57": [7.97, -0.31, 9.62], "O58": [1.2, 7.3, -2.04], "O60": [4.66, 0.66, 9.43], "O61": [8.92, 12.62, -2.4], "O65": [5.27, 3.64, 5.12], "O67": [9.02, 10.01, 1.45], "O69": [4.31, 5.63, 3.63], "O70": [6.73, -0.54, 1.35], "O72": [-0.3, 3.23, 0.05], "O74": [-2.48, 11.19, 14.07], "O75": [-1.2, 5.97, 9.71], "O76": [9.28, 0.55, 1.08], "O77": [2.16, 3.64, 1.4], "O78": [3.31, 3.88, 6.92], "W83": [3.98, 8.3, 9.48], "W84": [7.98, 11.0, 0.56], "W85": [3.69, 4.5, 5.12], "W86": [0.23, 6.45, 8.97], "W90": [0.46, 7.99, 13.87], "W92": [6.47, 0.98, 9.33], "W94": [8.17, -0.2, 2.19], "W97": [1.33, 3.93, 11.2], "W99": [6.32, 2.57, 3.69], "W101": [4.7, 9.15, 0.44], "W102": [3.33, 8.04, 5.79], "W106": [-3.17, 12.76, 14.96], "W107": [5.95, 0.79, 13.05], "Mn108": [0.98, 2.51, 1.48]}}, {"charge": "−4", "unpaired_electrons": 3, "carriers": "some trapped elsewhere in the film", "lowest_of_the_charges_tried_at_fermi_levels": "above 3.92 eV", "formation_energy_in_r2scan_ev": 14.92, "correction_included_in_hse06_ev": 0.86, "bonds_of_the_added_Mn": "O at 1.64, O at 2.04, O at 2.14, O at 2.17, O at 2.18 Å", "atoms_with_most_spin": [{"atom": "Mn108", "spin": 3.75}, {"atom": "W82", "spin": -0.52, "from_the_added_atom_angstrom": 7.2, "bonds": "O at 1.68, O at 1.92, O at 1.92, O at 1.95, O at 1.96 Å"}, {"atom": "W86", "spin": -0.12, "from_the_added_atom_angstrom": 8.5, "bonds": "O at 1.68, O at 1.82, O at 1.83, O at 1.93, O at 2.11 Å"}], "other_minima": [{"uncorrected_energy_over_this_in_hse06_ev": 0.01, "unpaired_electrons": 5}, {"uncorrected_energy_over_this_in_hse06_ev": 0.05, "unpaired_electrons": 1}, {"uncorrected_energy_over_this_in_hse06_ev": 0.07, "unpaired_electrons": 3}, {"uncorrected_energy_over_this_in_hse06_ev": 0.07, "unpaired_electrons": 1}, {"uncorrected_energy_over_this_in_hse06_ev": 0.08, "unpaired_electrons": 5}], "unpaired_electrons_tried_in_either_method": [1, 3, 5], "starts": {"HSE06": 9, "r²SCAN": 16}, "largest_force_ev_per_angstrom": 0.021, "relaxed_positions_of_atoms_that_moved_over_0.15_angstrom": {"O3": [6.75, 2.64, 9.3], "O5": [-0.28, 7.67, 4.5], "O6": [2.06, 2.22, 11.51], "O7": [0.42, 8.83, 12.13], "O9": [0.67, 8.09, 9.67], "O10": [2.91, 2.39, 9.12], "O12": [7.5, 3.99, 3.91], "O13": [1.49, 5.72, 10.46], "O14": [3.21, 12.91, 13.17], "O15": [6.53, 0.63, 7.55], "O17": [1.81, 8.64, 6.15], "O18": [1.26, 0.68, 2.61], "O19": [3.93, 7.72, 7.84], "O22": [6.47, 8.81, 3.43], "O23": [2.4, 3.65, 4.32], "O24": [5.28, 9.39, 9.79], "O26": [5.5, 7.25, 5.28], "O31": [6.49, 0.99, 11.32], "O35": [6.54, 10.62, 5.19], "O36": [6.14, -1.61, 5.67], "O37": [7.16, 10.86, 8.59], "O38": [0.98, 2.41, 6.97], "O39": [-0.8, 12.23, 6.02], "O42": [4.33, 6.62, 10.38], "O45": [3.92, 10.37, 1.31], "O47": [-1.72, 11.34, 8.57], "O48": [4.35, 9.61, 6.12], "O54": [-0.98, 12.77, 15.06], "O55": [3.02, 6.18, 5.81], "O58": [1.17, 7.33, -2.01], "O59": [-1.4, 3.89, 7.77], "O60": [4.65, 0.67, 9.46], "O61": [8.88, 12.59, -2.4], "O64": [2.02, -0.34, 10.21], "O65": [5.18, 3.62, 5.05], "O66": [0.31, 10.81, 10.07], "O67": [8.99, 9.98, 1.44], "O69": [4.21, 5.64, 3.59], "O70": [6.73, -0.55, 1.38], "O71": [-0.4, 9.65, 14.42], "O72": [-0.3, 3.22, 0.06], "O73": [-2.3, 10.28, 10.93], "O74": [-2.49, 11.19, 14.07], "O75": [-1.2, 6.0, 9.7], "O76": [9.28, 0.53, 1.08], "O77": [2.19, 3.57, 1.33], "O78": [3.29, 3.9, 6.89], "W83": [3.99, 8.28, 9.53], "W84": [7.95, 10.98, 0.56], "W85": [3.63, 4.53, 5.05], "W90": [0.44, 8.01, 13.9], "W92": [6.46, 0.99, 9.33], "W93": [7.77, 9.16, 4.69], "W94": [8.17, -0.2, 2.2], "W97": [1.32, 3.97, 11.22], "W98": [1.89, 3.42, 7.97], "W101": [4.68, 9.12, 0.48], "W106": [-3.23, 12.73, 14.95], "W107": [5.95, 0.78, 13.06], "Mn108": [0.97, 2.48, 1.48]}}]}